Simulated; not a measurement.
{"formula": "Ba2La2Cu2Ti2O11", "space_group": "P4/mmm", "property": "phonon spectrum", "method": {"name": "harmonic phonons by finite displacements in r²SCAN", "program": "Our DFT code for the forces and phonopy 4.13 for the interpolation, with our own scripts for the force constants and sums", "known_error": "In our tests of r²SCAN, 11 of 136 crystals with a measured structure had an imaginary mode, and in 7 crystals whose lowest mode was at 20i to 73i cm⁻¹, VASP's lay within 9 cm⁻¹ of it."}, "notes": ["The force constants are from frozen waves at 6 distinct wavevectors, on a superlattice that is at least 7 Å across.", "The LO–TO splitting is from Born charges and ε∞ found by perturbation theory in our DFT code with PBEsol+U, on the crystal as relaxed in PBEsol+U, with a U of 7 eV on Cu, so the longitudinal modes and the highest frequency are less sure than the rest.", "The zone's boundary is listed only where a wave doubles the cell.", "The dispersion's lines are in the reciprocal axes of the conventional cell, and run from Γ up to the wave that doubles the primitive cell. A point with * is interpolated, which is least sure for the lowest branches, and can make a real mode imaginary. At ζ = 0 the longitudinal modes have their shift for that direction. On a superlattice under 10 Å across, a low mode with * can be off by half or more, as one was in our test of HfVGe.", "A negative frequency is an imaginary one.", "The remaining notes are on the crystal's structure and ground state.", "r²SCAN can choose the wrong magnetic order, or give one to a crystal that really has none."], "caution": "Some of these results are doubtful; see the notes after them.", "values": {"has_imaginary_modes": true, "most_imaginary_frequency_cm-1": -98, "most_imaginary_at": "A", "highest_frequency_cm-1": 805, "optical_frequencies_at_gamma_cm-1": [23, 23, 64, 64, 70, 70, 86, 94, 94, 118, 122, 136, 136, 139, 145, 145, 156, 156, 163, 163, 182, 184, 184, 194, 213, 225, 226, 226, 265, 269, 269, 287, 297, 297, 298, 305, 328, 328, 351, 351, 422, 468, 490, 511, 511, 513, 513, 517, 517, 540, 540, 607, 691, 747], "frequencies_at_zone_boundary_cm-1": {"A": [-98, -98, -96, -38, 84, 92, 100, 100, 103, 111, 111, 118, 118, 137, 148, 148, 155, 160, 176, 196, 196, 223, 231, 231, 252, 265, 265, 269, 269, 276, 276, 284, 284, 330, 362, 362, 363, 363, 402, 421, 421, 423, 423, 428, 449, 449, 459, 462, 493, 495, 506, 522, 527, 596, 602, 787, 805], "M": [-98, -98, -96, -38, 82, 95, 100, 100, 101, 110, 110, 118, 118, 138, 148, 148, 156, 159, 176, 193, 193, 223, 241, 241, 252, 254, 254, 272, 272, 275, 275, 286, 286, 330, 362, 362, 363, 363, 401, 421, 421, 423, 423, 430, 449, 449, 459, 461, 493, 495, 506, 522, 528, 593, 603, 787, 805], "Z": [19, 19, 36, 36, 41, 41, 55, 56, 81, 81, 91, 91, 132, 138, 138, 138, 141, 143, 143, 158, 158, 161, 161, 184, 184, 193, 202, 213, 226, 226, 227, 264, 269, 269, 289, 297, 297, 297, 328, 328, 351, 351, 422, 422, 469, 490, 512, 512, 513, 513, 517, 517, 540, 540, 680, 743, 746], "R": [25, 77, 82, 86, 86, 86, 93, 100, 103, 105, 120, 133, 135, 141, 143, 162, 173, 181, 184, 188, 188, 217, 218, 223, 247, 252, 252, 269, 275, 281, 286, 303, 303, 312, 312, 317, 317, 334, 343, 356, 384, 411, 436, 462, 464, 466, 482, 484, 491, 497, 502, 514, 527, 581, 590, 743, 761], "X": [35, 77, 77, 86, 86, 88, 94, 96, 105, 112, 119, 120, 141, 143, 145, 160, 174, 181, 182, 187, 189, 198, 223, 243, 247, 249, 263, 269, 272, 276, 281, 288, 303, 312, 313, 316, 334, 338, 343, 345, 387, 411, 434, 460, 464, 472, 482, 483, 492, 497, 501, 514, 527, 579, 592, 743, 761]}, "dispersion_cm-1": {"(ζ, 0, 0)": {"ζ = 0": [0, 0, 0, 23, 57, 64, 64, 70, 83, 86, 94, 118, 122, 136, 136, 138, 139, 145, 145, 156, 163, 163, 182, 184, 184, 194, 213, 225, 226, 226, 265, 269, 269, 279, 287, 297, 298, 303, 305, 328, 351, 351, 416, 422, 468, 490, 511, 511, 513, 517, 517, 525, 540, 607, 623, 691, 747], "ζ = 1/4*": [54, 59, 69, 75, 77, 83, 91, 95, 100, 112, 121, 126, 143, 144, 145, 150, 155, 160, 166, 171, 175, 198, 202, 204, 221, 223, 231, 243, 243, 258, 260, 276, 282, 293, 305, 317, 321, 326, 332, 347, 357, 381, 414, 455, 457, 480, 489, 501, 504, 505, 511, 522, 529, 592, 608, 728, 732], "ζ = 1/2": [35, 77, 77, 86, 86, 88, 94, 96, 105, 112, 119, 120, 141, 143, 145, 160, 174, 181, 182, 187, 189, 198, 223, 243, 247, 249, 263, 269, 272, 276, 281, 288, 303, 312, 313, 316, 334, 338, 343, 345, 387, 411, 434, 460, 464, 472, 482, 483, 492, 497, 501, 514, 527, 579, 592, 743, 761]}, "(ζ, ζ, 0)": {"ζ = 0": [0, 0, 0, 23, 57, 64, 64, 70, 83, 86, 94, 118, 122, 136, 136, 138, 139, 145, 145, 156, 163, 163, 182, 184, 184, 194, 213, 225, 226, 226, 265, 269, 269, 279, 287, 297, 298, 303, 305, 328, 351, 351, 416, 422, 468, 490, 511, 511, 513, 517, 517, 525, 540, 607, 623, 691, 747], "ζ = 1/4*": [66, 72, 77, 90, 93, 93, 95, 95, 100, 112, 120, 126, 130, 142, 163, 165, 166, 169, 184, 191, 207, 215, 216, 221, 234, 240, 246, 246, 278, 280, 290, 294, 299, 304, 305, 315, 316, 341, 345, 352, 387, 398, 437, 444, 444, 446, 454, 478, 490, 504, 519, 526, 535, 591, 608, 740, 753], "ζ = 1/2": [-98, -98, -96, -38, 82, 95, 100, 100, 101, 110, 110, 118, 118, 138, 148, 148, 156, 159, 176, 193, 193, 223, 241, 241, 252, 254, 254, 272, 272, 275, 275, 286, 286, 330, 362, 362, 363, 363, 401, 421, 421, 423, 423, 430, 449, 449, 459, 461, 493, 495, 506, 522, 528, 593, 603, 787, 805]}, "(0, 0, ζ)": {"ζ = 0": [0, 0, 0, 23, 23, 64, 64, 70, 70, 94, 94, 94, 118, 136, 136, 139, 141, 145, 145, 156, 156, 163, 163, 184, 184, 191, 206, 213, 225, 226, 226, 265, 269, 269, 287, 297, 297, 298, 328, 328, 351, 351, 422, 429, 468, 490, 511, 511, 513, 513, 517, 517, 540, 540, 678, 732, 747], "ζ = 1/4*": [16, 16, 25, 25, 29, 54, 54, 77, 77, 80, 93, 93, 126, 137, 137, 139, 141, 144, 144, 157, 157, 163, 163, 184, 184, 192, 204, 213, 226, 226, 226, 264, 269, 269, 288, 297, 297, 298, 328, 328, 351, 351, 421, 426, 468, 490, 512, 512, 513, 513, 517, 517, 540, 540, 679, 736, 748], "ζ = 1/2": [19, 19, 36, 36, 41, 41, 55, 56, 81, 81, 91, 91, 132, 138, 138, 138, 141, 143, 143, 158, 158, 161, 161, 184, 184, 193, 202, 213, 226, 226, 227, 264, 269, 269, 289, 297, 297, 297, 328, 328, 351, 351, 422, 422, 469, 490, 512, 512, 513, 513, 517, 517, 540, 540, 680, 743, 746]}}, "density_of_states": {"bin_width_cm-1": 50, "percent_of_modes": [1, 12, 11, 11, 11, 11, 9, 5, 5, 8, 7, 2, 1, 0, 2, 2, 0], "percent_imaginary": 0.9}, "mean_frequency_cm-1": null, "zero_point_energy_meV_per_atom": null, "vibrational_entropy_J_per_K_mol_atoms": null, "isochoric_heat_capacity_J_per_K_mol_atoms": null}, "structure": {"cell": {"a": 3.926, "c": 15.903}, "sites": [["Ba", "2g", 0, 0, 0.2657], ["La", "1a", 0, 0, 0], ["La", "1b", 0, 0, 0.5], ["Cu", "2h", 0.5, 0.5, 0.3898], ["Ti", "2h", 0.5, 0.5, 0.1274], ["O", "1c", 0.5, 0.5, 0], ["O", "2h", 0.5, 0.5, 0.2429], ["O", "4i", 0, 0.5, 0.1152], ["O", "4i", 0, 0.5, 0.4004]], "relaxed_in": "r²SCAN", "starting_structure": "a calculated one from the Materials Project"}, "ground_state": {"method": "r²SCAN", "program": "our DFT code", "energy_above_hull_meV_per_atom": 0, "magnetic_order": "antiferromagnetic"}, "notes_on_the_results": {"notes": ["There are imaginary modes at 2 of the 6 wavevectors that were calculated. The lowest calculated mode is 98i cm⁻¹ at A. It has 89% of its kinetic energy on O. O moves furthest. So the crystal would distort at 0 K, unless zero-point motion prevents it. Heat can make such a structure stable, which harmonic phonons can't show.", "The optical frequencies at Γ are without the shift of the longitudinal modes, which takes none above the highest.", "The sums over the modes don't count as values, since they need every mode to be real. With every imaginary mode, which is 0.9% of all, taken as a real one of the same size, the sums over the zone give a mean frequency of 292 cm⁻¹, a zero-point energy of 54.3 meV per atom, and at 298 K an entropy of 23.9 and a heat capacity of 20.6 J/(K·mol of atoms). The lowest gap in the spectrum runs from 680 to 691 cm⁻¹.", "The forces are those of its calculated antiferromagnetic order at 0 K.", "The remaining notes are on the crystal's structure and ground state.", "Without a U, the gap in r²SCAN of a compound with moments on an open d shell can be several times too narrow."]}, "run_times": {"this_property": ["Our DFT code, r²SCAN single point, 59 runs (spin-polarised): from 37 s (38 atoms, 128 k-points) to 3.9 min (76 atoms, 64 k-points) on 16 vCPUs (AMD EPYC), summing to 2.5 h.", "Our DFT code, PBEsol+U single point, 2 runs (38 atoms, 16 k-points, spin-polarised): 20 to 23 s each on 4 vCPUs (AMD EPYC).", "Our DFT code, PBEsol+U single point, 2 runs (38 atoms, spin-polarised): 14 s (100 k-points) and 20 s (128 k-points) on 16 vCPUs (AMD EPYC).", "Our DFT code, PBEsol+U search for the lowest filling of the orbitals (38 atoms, 9 k-points, spin-polarised, light settings): 18 s on 4 vCPUs (AMD EPYC).", "Our DFT code, PBEsol+U relaxation (38 atoms, 36 k-points, spin-polarised, 7 steps): 23 s on 16 vCPUs (AMD EPYC).", "Our DFT code, PBEsol+U single point with band energies, 3 runs (38 atoms, 100 k-points, spin-polarised): from 19 s (bands at 7 k-points) to 41 s (bands at 42 k-points) on 16 vCPUs (AMD EPYC), summing to 80 s.", "Our DFT code, PBEsol+U DFPT permittivity and Born charges with their ground state (38 atoms, 50 k-points, further k-points of its own for the field's response, spin-polarised): 1.8 min on 16 vCPUs (AMD EPYC).", "phonopy, phonon spectrum and thermal properties from given force constants (19 atoms): 6 s on 4 vCPUs (Intel Xeon).", "phonopy, phonon density of states from given force constants (19 atoms): 2 s on 4 vCPUs (AMD EPYC).", "phonopy, phonon dispersion from given force constants (19 atoms): 3 s on 4 vCPUs (Intel Xeon).", "Together these used 41 vCPU-hours."]}}